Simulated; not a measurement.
{"fragment": "Al(Me-amd)", "formula": "AlC4H9N2", "abbreviations": {"Me-amd": "N,N'-dimethylacetamidinate, C4H9N2"}, "face": "CoAl(110)", "about": "Part of a network of reactions for the thermal atomic layer deposition of CoAl on itself. The slab was cut from the crystal at rev-vdW-DF2's lattice (a = 2.839 Å), and is 6.2 Å thick, with its lowest 50% of atoms held and Al and Co outermost. It's the face that NiAl and RhAl have lowest in rev-vdW-DF2, and its surface energy is 5% above that of CoAl's own lowest, (210), at the middle of the film's range of chemical potentials. In rev-vdW-DF2's tests of this slab with Cl, CO and an adatom, a finer k-mesh than the energies' moved an energy of adsorption by up to 0.02 eV (0.8%), a wider cell (where the site was the same) by 0.006 eV (0.3%), and more held layers by 0.04 eV (1.9%), where the percentages are of those energies' mean size. The clean slab has no moment in rev-vdW-DF2, but r²SCAN+rVV10 has a magnetic state that is 41 meV an atom lower, which isn't used.", "method": "Plane-wave PAW DFT. rev-vdW-DF2 made the structures and vibrations, from starts that learned potentials proposed, and r²SCAN+rVV10, optB88-vdW and RPBE are single points on those structures. optB88-vdW is close kin to rev-vdW-DF2, so their agreement shows little, and RPBE has no dispersion, so it binds large fragments too weakly. A star marks what is adsorbed. Each fragment is alone in its cell on a clean face, where a film that grows is crowded and rough. Energies are electronic, with no zero-point energy unless they say so. The slab is Al32Co32, with its lowest 32 atoms held, in a cell of 0.91 nm² by 25 Å, with a dipole correction. Its k-mesh is 2×2 shifted for structures and 3×3 shifted for energies, which are extrapolated from a Gaussian smearing of 0.2 eV. Each energy had a search for lower electronic states. rev-vdW-DF2's also tested for a magnet, and the other methods have spin only where it found one. Free molecules and solids were relaxed in rev-vdW-DF2 too, in cells and meshes of their own, and each method has one cutoff for them and the slab. Atoms count as bonded within 1.22 times the sum of their covalent radii plus 0.1 Å, and hollows of different stacking aren't told apart. Wavenumbers are with the slab held still, so by the reduced mass the stretch of a bond to one of its atoms is too low, by up to about half where that atom is much the lighter.", "search": "The learned potential PET-MAD relaxed 112 starts, which were made by docking it at random sites. It then tried 96 changes to the lowest. Another learned potential relaxed 144 more starts. DFT relaxed 3 of the proposed structures.", "known_errors": ["Against 9 binding energies of H, O and small molecules on Ru, Rh and Ir, derived from measurements, the mean absolute error was 0.33 eV (29% of the mean size) in rev-vdW-DF2, 0.49 (43%) in r²SCAN+rVV10, 0.33 (29%) in optB88-vdW and 0.29 (25%) in RPBE. In rev-vdW-DF2, all of them were too strong. RPBE's error is mostly that of NH₃ and two alkanes, which it binds too weakly or not at all. In rev-vdW-DF2, 7 differences between them of over 0.2 eV (0.61 on average) were 25% off, and 100% had the right sign. So rev-vdW-DF2 missed our pass mark (0.2 eV and 25%, with differences under 50% off and 85% right in sign). Trends between faces are barely tested. No measured case had a halogen, a precursor or a large ligand, or was on Mo or a compound.", "In all 26 whole reactions that were checked against tabulated enthalpies (of metal halides, carbonyls and RuO₄), all four methods put the way from the gaseous precursor to the film too far uphill, by a mean 1.6 to 1.9 eV a molecule (47% to 57% of the mean size). Their spread doesn't show this error, and how it's shared among the steps is unknown.", "A random 75 early fragments were searched again, about three times as hard and from another seed. In rev-vdW-DF2 that found a state over 0.1 eV lower (3% of a mean formation energy) in 6 of them, by at most 0.8 eV. The larger ones among them had had about 50 to 65 starts on PET-MAD, where later ones have 112."], "first_starts_that_became_something_else_on_PET-MAD": {"Al* + Me-amd*": 1}, "formation_energy_eV": {"reaction": "Al(solid) + 4 CH4(g) + 2 NH3(g) → Al(Me-amd)* + 6.5 H2(g)", "rev-vdW-DF2": 1.68, "r²SCAN+rVV10": 2.09, "optB88-vdW": 1.47, "RPBE": 3.19, "range": "1.72 eV, 82% of their mean size (0.62 eV without RPBE)", "signs": "agree"}, "in_rev-vdW-DF2": {"bonded": "Al to 2 Al and 2 Co", "bonds_to_the_slab_Å": {"Al1–Co(s)": [2.4, 2.4], "Al1–Al(s)": [2.8, 2.8]}, "own_bonds_Å": {"Al1–N6": 1.94, "C2–N6": 1.44, "Al1–C7": 2.36, "N6–C7": 1.34, "C7–C8": 1.5, "Al1–N12": 1.94, "C7–N12": 1.34, "N12–C13": 1.45}, "bader_charge_e": 0.97, "bader_charges_e": {"Al1": 1.85, "C2": 0.37, "N6": -1.37, "C7": 0.98, "C8": 0.01, "N12": -1.37, "C13": 0.37}, "work_function_eV": {"clean": 5.0, "with_it": 3.38}, "d_band_centre_of_the_bonded_atoms_when_clean_eV": -0.72, "largest_move_of_a_slab_atom_Å": 0.11, "wavenumbers_cm-1": "28 35 42 63 77 80 105 113 132 146 187 192 256 276 324 503 554 576 583 797 933 1009 1063 1086 1106 1127 1139 1252 1346 1385 1404 1419 1426 1440 1441 1444 1446 1495 1513 2888 2893 2931 2940 2951 2994 2997 3006 3054", "structure_Å": "Al1 0.00 0.00 1.80; C2 1.93 -1.52 3.90; H3 2.62 -0.97 4.56; H4 1.54 -2.39 4.45; H5 2.51 -1.89 3.04; N6 0.87 -0.67 3.40; C7 -0.04 -0.05 4.16; C8 -0.07 -0.13 5.65; H9 -0.37 -1.15 5.96; H10 -0.78 0.59 6.08; H11 0.93 0.05 6.07; N12 -0.91 0.62 3.40; C13 -2.02 1.41 3.88; H14 -2.55 1.84 3.02; H15 -1.70 2.24 4.52; H16 -2.75 0.79 4.44; Al(s) -1.69 1.19 -0.09; Al(s) 1.69 -1.19 -0.09; Co(s) -0.80 -1.14 -0.15; Co(s) 0.80 1.13 -0.15"}, "run_times": ["a search for a fragment's poses with the learned potential PET-MAD (80 atoms): 637 s on 16 vCPUs (AMD EPYC).", "relaxations with a learned potential, and not DFT (80 atoms): 28 s on one shared H100.", "rev-vdW-DF2 relaxation of a slab, 4 runs (64 to 80 atoms): 17 to 213 s each on 16 vCPUs (AMD EPYC).", "rev-vdW-DF2 single point on a slab, with a search for lower electronic states, 3 runs (64 to 80 atoms): 11 to 316 s each on 16 vCPUs (AMD EPYC).", "r²SCAN+rVV10 single point on a slab, with a search for lower electronic states, 2 runs (64 to 80 atoms): 66 to 277 s each on 16 vCPUs (AMD EPYC, Intel Xeon).", "optB88-vdW single point on a slab, with a search for lower electronic states, 2 runs (64 to 80 atoms): 23 to 31 s each on 16 vCPUs (AMD EPYC).", "RPBE single point on a slab, with a search for lower electronic states, 2 runs (64 to 80 atoms): 18 to 48 s each on 16 vCPUs (AMD EPYC).", "rev-vdW-DF2 force constants of an adsorbate by finite differences in the DFT code, 3 runs (80 atoms): 311 to 390 s each on 16 vCPUs (AMD EPYC, Intel Xeon)."]}